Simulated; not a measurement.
{"formula": "In7Cl9", "space_group": "Pa-3", "property": "orbital make-up of the electronic states", "method": {"name": "r²SCAN+rVV10, with Löwdin's projections of the states", "program": "our DFT code", "known_error": "In our tests on 61 crystals, our DFT code and VASP agreed within 0.05 eV on a centre and 1 point on a share nine times in ten, but another choice of orbitals often changes a share by 10 to 60% of itself, and typically moves a centre by 0.1 eV, or by 0.3 for an early metal's d and 0.7 for a metal's p."}, "notes": ["Our DFT code projects the states on free atoms' orbitals, made orthogonal by Löwdin's method, and our own script averages over energy, so counts and shares are approximate.", "A shell's centre is the mean energy of the middle 80% of its filled states, over all its element's atoms, and its marks are the means around their 10% and 90% points. Its count includes its share of the bonds, so a formally empty shell has one too.", "Energies are from the valence-band top, and states are counted down to −17 eV. A shell may have gaps between its marks, so its centre is a mean and needn't be a level. Weight in a distant band can pull a mark far out, and the centre too.", "The shares of the highest filled and the lowest empty state are means over any states that are degenerate with them. Those within 0.3 eV can differ, since a flatter band nearby can outweigh that state.", "The rest of the states lies in shells that aren't named, such as most elements' outer s, or in no orbital, as between the atoms.", "These states are calculated without spin–orbit coupling, which would split In 5p.", "The remaining notes are on the crystal's structure and ground state.", "The gap of a halide in r²SCAN+rVV10 is typically 25 to 35% too narrow, by our tests."], "values": {"filled_shells": {"In 5s": {"electrons_per_atom": 1.7, "centre_eV": -2.49, "lower_mark_eV": -5.6, "upper_mark_eV": -0.3}, "In 5p": {"electrons_per_atom": 0.9, "centre_eV": null, "lower_mark_eV": null, "upper_mark_eV": -1.5}, "Cl 3p": {"electrons_per_atom": 5.4, "centre_eV": -3.15, "lower_mark_eV": -4.9, "upper_mark_eV": -1.6}}, "shares_within_0.3_eV_of_the_valence_band_top_percent": {"In 5s": 58, "Cl 3p": 37, "In 5p": 4, "the rest": 1}, "shares_within_0.3_eV_of_the_conduction_band_bottom_percent": {"In 5s": 42, "Cl 3p": 25, "In 5p": 24, "the rest": 9}, "shares_of_the_highest_filled_state_percent": {"In 5s": 56, "Cl 3p": 38, "In 5p": 4, "the rest": 1}, "shares_of_the_lowest_empty_state_percent": {"In 5s": 42, "In 5p": 26, "Cl 3p": 22, "the rest": 9}}, "structure": {"cell": {"a": 12.049}, "sites": [["In", "4a", 0, 0, 0], ["In", "24d", 0.0712, 0.1737, 0.6817], ["Cl", "4b", 0.5, 0.5, 0.5], ["Cl", "8c", 0.3332, 0.3332, 0.3332], ["Cl", "24d", 0.0457, 0.5515, 0.3016]], "relaxed_in": "r²SCAN+rVV10", "starting_structure": "a calculated one from the Materials Project"}, "ground_state": {"method": "r²SCAN+rVV10", "program": "our DFT code", "energy_above_hull_meV_per_atom": 0, "magnetic_order": "none"}, "notes_on_the_results": {"notes": ["Part of In 5p lies far down, among the s bands, which pull its lower mark down to −15.6 eV, and can pull its centre too, which comes out at −5.82 eV, so neither is given as a value."]}, "run_times": {"this_property": ["Our DFT code, r²SCAN+rVV10 single point with density of states (64 atoms, 3×3×3 k-mesh, 5×5×5 k-mesh for the density of states): 5.5 min on 16 vCPUs (Intel Xeon)."]}}